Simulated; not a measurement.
{"formula": "Y6Mg5Ag", "space_group": "Cmmm", "property": "plasma frequency and Fermi velocity", "method": {"name": "r²SCAN", "program": "The DFT code and BoltzTraP2 26.3.1", "known_error": "In our tests on 28 metals, its plasma frequencies missed the measured ones by 13% in the median and were mostly too high, most of all in the magnets Fe and FeSn, at 1.7 and 2.6 times the measured."}, "notes": ["BoltzTraP2 interpolated the bands from 1881 irreducible k-points. The sums over the Fermi surface are at 300 K, without spin–orbit coupling. The plasma frequency is Drude's, unscreened. All electrons are taken to have one mean free path λ, which isn't calculated. Correlations that make electrons heavier are left out."], "values": {"plasma_frequency_eV": 2.85, "rms_fermi_velocity_1e5_m_per_s": 2.9, "resistivity_times_mean_free_path_1e-16_ohm_m2": 19.2, "lowest_plasma_frequency_eV": 2.69, "highest_plasma_frequency_eV": 2.97, "resistivity_times_mean_free_path_along_best_axis_1e-16_ohm_m2": 17.5, "resistivity_times_mean_free_path_along_worst_axis_1e-16_ohm_m2": 22.2}, "structure": {"cell": {"a": 5.356, "b": 16.077, "c": 7.537}, "sites": [["Y", "4k", 0, 0, 0.2591], ["Y", "8n", 0, 0.3378, 0.2543], ["Mg", "2b", 0.5, 0, 0], ["Mg", "4i", 0, 0.1688, 0], ["Mg", "4j", 0, 0.1734, 0.5], ["Ag", "2c", 0.5, 0, 0.5]], "relaxed_in": "r²SCAN", "starting_structure": "a calculated one from the Alexandria database"}, "ground_state": {"method": "r²SCAN", "program": "dft", "energy_above_hull_meV_per_atom": 18, "magnetic_order": "none"}, "notes_on_the_results": {"notes": ["The plasma frequency is 2.97 eV along a, 2.88 along b and 2.69 along c, with a root mean square of 2.85. On their own k-mesh, these sums have 1.00 states per eV and atom at the Fermi level.", "The resistivity times λ is 17.5 × 10⁻¹⁶ Ω m² along a, 18.4 along b and 22.2 along c, with a harmonic mean of 19.2."]}, "run_times": {"this_property": ["r²SCAN single point with band energies, 10 runs (12 atoms, 144 k-points): from 11 s (bands at 50 k-points) to 36 s (bands at 941 k-points) on 16 vCPUs (AMD EPYC), summing to 3.7 min.", "BoltzTraP2, band interpolation and Boltzmann transport, 5 runs (12 atoms, 9 bands): from 2 s (50 irreducible k-points) to 15 s (1,881 irreducible k-points) on 4 vCPUs (AMD EPYC), summing to 27 s.", "Together these used 61 vCPU-minutes."]}}